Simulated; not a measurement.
{"formula": "AgCuRuF6", "space_group": "P4_2nm", "property": "electric field gradients and quadrupole couplings", "method": {"name": "r²SCAN", "program": "dft", "known_error": "In our tests on 74 crystals, none a known magnet or with a U, 83 quadrupole couplings lay typically 10% from the measured ones, but small ones can be far off, and in four salts with nearly degenerate d orbitals Fe's Mössbauer splittings were mostly 1.6 to 3 times too large."}, "notes": ["The gradients are for atoms at rest. Vzz is the tensor's principal value of largest size. A coupling is the size of eQVzz/h, for the isotope's tabulated quadrupole moment Q (Stone, IAEA, INDC(NDS)-0833, 2021). A site's number counts its element's sites in the structure's order.", "The gradients are those of the magnetic state, whose order, uneven filling of the orbitals or slight distortion can give a site a gradient or an asymmetry that the structure's symmetry forbids. Where it makes a site's atoms differ, the largest is given. An NQR line leaves out the hyperfine field of that order, which would split it.", "The remaining notes are on the crystal's structure and ground state.", "r²SCAN can choose the wrong magnetic order, or give one to a crystal that really has none."], "caution": "Some of these results are doubtful; see the notes after them.", "structure": {"cell": {"a": 4.929, "c": 10.079}, "sites": [["Ag", "2a", 0, 0, 0], ["Cu", "2a", 0, 0, 0.3296], ["Ru", "2a", 0, 0, 0.6713], ["F", "4c", 0.1754, 0.1754, 0.518], ["F", "4c", 0.2098, 0.2098, 0.8115], ["F", "4c", 0.2239, 0.2239, 0.1788]], "relaxed_in": "r²SCAN", "starting_structure": "a calculated one from the Alexandria database"}, "values": {"sites": {"Ag": {"Vzz_1e21_V_per_m2": -4.16, "asymmetry": 0.52}, "Cu": {"Vzz_1e21_V_per_m2": 7.18, "asymmetry": 0.55, "Vzz_axis": "at right angles to c (towards a neighbouring F)", "isotope": "63Cu", "quadrupole_coupling_size_MHz": 38.2, "highest_NQR_line_MHz": 20.0}, "Ru": {"Vzz_1e21_V_per_m2": 12.9, "asymmetry": 0.99, "isotope": "101Ru", "quadrupole_coupling_size_MHz": 144, "highest_NQR_line_MHz": 38.0}, "F1": {"Vzz_1e21_V_per_m2": 13.2, "asymmetry": 0.32}, "F2": {"Vzz_1e21_V_per_m2": 13.7, "asymmetry": 0.31}, "F3": {"Vzz_1e21_V_per_m2": 12.2, "asymmetry": 0.37}}}, "ground_state": {"method": "r²SCAN", "program": "dft", "energy_above_hull_meV_per_atom": 77, "magnetic_order": "antiferromagnetic", "kind_of_order_is_decided_in_this_method": false}, "notes_on_the_results": {"notes": ["By Löwdin's projections, Cu's d orbitals hold 9.54 electrons, and dxy + dx²−y² − (dxz + dyz)/2 − dz² is +0.29, with z along the axis of Vzz. These counts move charge from anions to cations, so they compare only between sites with like neighbours, and to about 0.03 electron. A positive imbalance makes Vzz more positive, but uneven p orbitals, which aren't counted, often outweigh it.", "Where the asymmetry is near 1, Vzz's sign and axis say little.", "The remaining notes are on the crystal's structure and ground state.", "The magnetic order is undecided, since the lowest states are too close to rank with confidence.", "Against the structure on which the magnetic orders were first compared, the lowest one's relaxation shifts atoms by up to 0.06 Å.", "Without a U, the gap in r²SCAN of a compound with moments on an open d shell can be several times too narrow.", "The ground state leaves out spin–orbit coupling, which is strong on Ru, and can change or remove the moments, and with them the order and any gap."]}, "run_times": {"this_property": ["r²SCAN single point with electric field gradients, 2 runs (36 atoms, spin-polarised): 67 s (100 k-points) and 1.9 min (243 k-points) on 16 vCPUs (AMD EPYC).", "r²SCAN single point (36 atoms, 200 k-points, spin-polarised): 2.0 min on 16 vCPUs (AMD EPYC).", "Together these used 79 vCPU-minutes."]}}